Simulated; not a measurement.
{"formula": "LaNi3CuZn", "space_group": "P2/m", "property": "Bader charges", "method": {"name": "r²SCAN, with Bader's analysis of the density", "program": "our DFT code", "known_error": "In our tests on over 100 crystals, our DFT code's and VASP's mean charges of an element differed by 0.01 e in the median, and by about 0.3 e at most, in perchlorates, where our DFT code's match a calculation with all the electrons."}, "notes": ["A Bader charge is not an oxidation state: in a salt it's usually smaller, and in an alloy it also counts how the atoms share the space.", "Our own script averages the atoms' charges, and gives any maximum of the density on a bond between two like atoms of a non-metal or metalloid to those atoms.", "Electrons between the atoms, as in an electride, count as an atom's unless the density has a maximum there."], "values": {"mean_charges_e": {"La": 1.41, "Ni": -0.37, "Cu": -0.28, "Zn": -0.02}, "mean_basin_volumes_Å3": {"La": 20.1, "Ni": 13.6, "Cu": 14.1, "Zn": 13.7}}, "structure": {"cell": {"a": 4.981, "b": 4.047, "c": 5.048, "beta": 119.41}, "sites": [["La", "1a", 0, 0, 0], ["Ni", "1h", 0.5, 0.5, 0.5], ["Ni", "2m", 0.3423, 0, 0.6613], ["Cu", "1e", 0.5, 0.5, 0], ["Zn", "1f", 0, 0.5, 0.5]], "relaxed_in": "r²SCAN", "starting_structure": "a calculated one, made by putting other elements into a structure from the Materials Project or the Crystallography Open Database and relaxing it with the learned potential PET-OMat"}, "ground_state": {"method": "r²SCAN", "program": "our DFT code", "energy_above_hull_meV_per_atom": 4, "magnetic_order": "none"}, "run_times": {"this_property": ["Our DFT code, r²SCAN single point with Bader charges (6 atoms, 1,020 k-points): 75 s on 4 vCPUs (AMD EPYC)."]}}